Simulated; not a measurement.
{"formula": "MnUSe3", "space_group": "Cmcm", "property": "electric field gradients and quadrupole couplings", "method": {"name": "r²SCAN", "program": "dft", "known_error": "In our tests on 74 crystals, none a known magnet or with a U, 83 quadrupole couplings lay typically 10% from the measured ones, but small ones can be far off, and in four salts with nearly degenerate d orbitals Fe's Mössbauer splittings were mostly 1.6 to 3 times too large."}, "notes": ["The gradients are for atoms at rest. Vzz is the tensor's principal value of largest size. A coupling is the size of eQVzz/h, for the isotope's tabulated quadrupole moment Q (Stone, IAEA, INDC(NDS)-0833, 2021). A site's number counts its element's sites in the structure's order.", "Spin–orbit coupling is left out, which can move the gradients at and beside U. In our tests it moved some heavy elements' by next to nothing, and Bi's in Bi₂Se₃ by over half.", "The remaining notes are on the crystal's structure and ground state.", "A partly filled 5f shell has several states in r²SCAN, and a calculation can end in one that is up to 0.1 eV per atom above the lowest, with another gap and another ranking of the magnetic orders.", "The ground state's moments on uranium are the spins alone, without the orbital moments that spin–orbit coupling brings. The real moments on uranium, and their order, may be quite different, or they may vanish.", "r²SCAN puts the filled 5f levels of uranium too high and the empty ones too low, so the real gap may be much wider than r²SCAN's.", "The ground state's two gaps alone don't show whether spin–orbit coupling has inverted the bands.", "With spin–orbit coupling a gap in r²SCAN is usually too narrow, unless the bands are inverted, so it needn't be nearer the real one than the gap without.", "r²SCAN can choose the wrong magnetic order, or give one to a crystal that really has none."], "caution": "The crystal's structure or ground state is in some doubt; see the notes after the results.", "values": {"sites": {"Mn": {"Vzz_1e21_V_per_m2": -3.29, "asymmetry": 0.0, "Vzz_axis": "towards a neighbouring Se", "isotope": "55Mn", "quadrupole_coupling_size_MHz": 26.3, "highest_NQR_line_MHz": 7.89}, "U": {"Vzz_1e21_V_per_m2": null}, "Se1": {"Vzz_1e21_V_per_m2": -3.67, "asymmetry": 0.28}, "Se2": {"Vzz_1e21_V_per_m2": -4.65, "asymmetry": 0.24}}}, "structure": {"cell": {"a": 3.937, "b": 12.617, "c": 9.317}, "sites": [["Mn", "4a", 0, 0, 0], ["U", "4c", 0, 0.2484, 0.25], ["Se", "4c", 0, 0.913, 0.25], ["Se", "8f", 0, 0.3564, 0.5605]], "relaxed_in": "r²SCAN", "starting_structure": "a measured one from the Crystallography Open Database"}, "ground_state": {"method": "r²SCAN", "program": "dft", "energy_above_hull_meV_per_atom": 7, "magnetic_order": "antiferromagnetic", "kind_of_order_is_decided_in_this_method": false}, "notes_on_the_results": {"notes": ["In 10²¹ V/m², Vzz comes out as +16.1 (asymmetry 0.66) at U. That isn't given as a value, since the f shell may be partly filled, and this calculation can't be relied on for which of its orbitals are filled.", "Among the atoms of Mn, Vzz lies along 2 different directions.", "By Löwdin's projections, Mn's d orbitals hold 5.36 electrons, and dxy + dx²−y² − (dxz + dyz)/2 − dz² is −0.04, with z along the axis of Vzz. These counts move charge from anions to cations, so they compare only between sites with like neighbours, and to about 0.03 electron. A positive imbalance makes Vzz more positive, but uneven p orbitals, which aren't counted, often outweigh it.", "The gradients are those of the magnetic state, whose order, uneven filling of the orbitals or slight distortion can give a site a gradient or an asymmetry that the structure's symmetry forbids. Where it makes a site's atoms differ, the largest is given. Vzz runs from −4.65 to −4.06 at Se2. An NQR line leaves out the hyperfine field of that order, which would split it.", "The remaining notes are on the crystal's structure and ground state.", "The magnetic order is undecided, since the lowest states are too close to rank with confidence.", "The gap depends on the order: in r²SCAN and on the same k-points, another state, with a net moment of 2.0 μB per formula unit, has a gap that is 0.08 eV narrower."]}, "run_times": {"this_property": ["r²SCAN single point with electric field gradients (10 atoms, 160 k-points, spin-polarised): 4.6 min on 16 vCPUs (AMD EPYC).", "r²SCAN single point (10 atoms, 160 k-points, spin-polarised): 4.9 min on 16 vCPUs (AMD EPYC).", "Together these used 2.5 vCPU-hours."]}}